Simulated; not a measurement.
{"formula": "VSn", "space_group": "P6/mmm", "property": "magnetic ground state among collinear orders", "method": {"name": "r²SCAN", "program": "dft", "known_error": "On metals of V to Ni other than oxides and halides in our tests, it told rightly whether a magnet has a net moment or is an antiferromagnet in 82 of 96, made strong magnets' net moments 14% too large on average, and gave moments to 13 of 22 that have no magnetic order. Its competing phases and elements may have used any of our builds. Put on one zero, their energies agreed within 0.13 meV per atom in nine of ten, but about one magnetic run in fifty ended in another state."}, "notes": ["The moments are spins alone, and a site's is that within a sphere whose radius is about 0.4 of its atom's shortest bond.", "A label such as Sn1 counts that element's sites, in the structure's order.", "The values with spin–orbit coupling rest on a further run, with no atom moved and the spins started along c. All the others leave it out.", "Moments that are too large can reverse the polarisation's sign, as they do in iron.", "r²SCAN puts grey tin, the reference for Sn, about 0.1 eV per atom too far below white tin, the metal (against the real difference in Mehl et al., arXiv:2010.07168). So a metal's formation energy can be about 0.1 eV too high for each Sn atom, as our fit to measured intermetallics also finds, with a wide scatter. That changes its energy above the hull only where elemental Sn is a competing phase.", "In our tests r²SCAN made most magnetic metals' net moments too large, a few by over half. A weak moment can be several times too large, and even a large one may not be real.", "r²SCAN's large moments on V made several metals' volumes over 5% too large in our tests."], "caution": "Some of these results are doubtful; see the notes after them.", "values": {"magnetic_order": "ferrimagnetic", "kind_of_order_is_decided_in_this_method": true, "net_moment_μB_per_formula_unit": 0.43, "magnetisation_T": 0.12, "site_moments_μB": {"V": [1.53, -1.76], "Sn1": -0.03}, "spin_polarisation_at_fermi_level_percent": -12, "with_spin_orbit": {"sizes_of_spin_moments_μB": {"V": {"from": 1.47, "to": 1.74}}, "net_spin_moment_μB_per_formula_unit": 0.39}, "without_it_on_the_same_k_points": {"sizes_of_spin_moments_μB": {"V": {"from": 1.47, "to": 1.74}}, "net_spin_moment_μB_per_formula_unit": 0.39}, "list_of_orders": [{"order": "the ground state's order (spins opposed in 2/3 of the V–V pairs at 2.72 Å, none at 4.63 Å and 2/3 at 4.71 Å)", "energy_meV_per_magnetic_atom": -78}, {"order": "spins opposed in 2/3 of the V–V pairs at 2.72 Å, none at 4.63 Å and 1/3 at 4.71 Å (1.0 to 1.4 μB on V)", "energy_meV_per_magnetic_atom": -38}, {"order": "spins opposed in 2/3 of the V–V pairs at 2.72 Å, all at 4.63 Å and 2/3 at 4.71 Å (0.9 to 1.2 μB on V)", "energy_meV_per_magnetic_atom": -24}, {"order": "spins opposed in all of the V–V pairs at 2.72 Å, all at 4.63 Å and none at 4.71 Å (1.0 μB on only 2/3 of the V)", "energy_meV_per_magnetic_atom": -18.1}, {"order": "parallel spins (0.2 μB on V)", "energy_meV_per_magnetic_atom": 0}]}, "structure": {"cell": {"a": 5.512, "c": 4.671}, "sites": [["V", "3f", 0.5, 0, 0], ["Sn", "1a", 0, 0, 0], ["Sn", "2d", "1/3", "2/3", 0.5]], "relaxed_in": "r²SCAN", "starting_structure": "a guess, made by putting other elements into another crystal's structure, and relaxing or resizing it with learned potentials"}, "ground_state": {"method": "r²SCAN", "program": "dft", "energy_above_hull_meV_per_atom": 7}, "notes_on_the_results": {"notes": ["By their coarse meshes of k-points, the list's energies can be several meV off.", "The polarisation is averaged over about 0.1 eV, and is negative since it favours the minority spin.", "Spins are opposed in 2/3 of the V–V pairs at 2.76 Å.", "This is the lowest state found from eight collinear starts. The list's distances and energies, per V, are from rougher runs with fewer k-points, on the structure relaxed from parallel spins. With the two compared states relaxed and with the full k-points, this state lies 95 meV per V below parallel spins. The list leaves out the state without moments, which lies at +4.6.", "By our own fit to the orders' energies, the couplings compete. So a non-collinear order, which this search leaves out, may be lower.", "In its magnetic order, a distortion strains the crystal by up to 0.7%, which is averaged out in the structure that is given."]}}